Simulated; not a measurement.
{"material": "a (111) superlattice of perovskite SrTiO₃ and CaTiO₃, with 2 and 2 planes of cations in turn, stress-free", "wanted": "its permittivity, soft modes and gap, as a capacitor's dielectric", "series": ["a (111) superlattice of perovskite SrTiO₃ and another oxide, with 2 and 2 planes of cations in turn, stress-free: that oxide changes", "a (111) superlattice of perovskite SrTiO₃ and CaTiO₃, stress-free: the number of planes of each changes", "a (hkl) superlattice of perovskite SrTiO₃ and CaTiO₃, with 2 and 2 planes of cations in turn, stress-free: the layers' plane changes"], "method": "Plane-wave PAW DFT in VASP 6.6.1 (a patched build, r10), at 0 K and without spin, in a neutral periodic cell, Sr₄Ca₄Ti₈O₂₄. It has a cutoff of 600 eV, mostly the GW potentials, a correction for Pulay stress, and 8 k-points, moved a quarter of a step off Γ. The learned potential PET-MAD searched for distortions from 34 shaken starts, and PBEsol relaxed its lowest 3 minima and went on from the lowest. Each functional relaxed the atoms and the lattice itself, and went on downhill wherever a vibration at Γ was unstable, alone or with a strain, whose stiffness was taken from the learned potential. So only distortions with this cell's period were tried. Force constants are by central differences: along all 117 directions in PBEsol, and along the soft and polar ones (21 in r²SCAN+rVV10 and 21 in the LDA) in the others, with PBEsol's between the rest. Optical permittivities and Born charges are by perturbation theory, which VASP doesn't have for meta-GGAs. So each permittivity that is labelled r²SCAN+rVV10 has that functional's structure and forces, but PBEsol's optical part and Born charges on that structure. For fields of 1 MV/cm, the atoms are relaxed at fixed strain under the field's forces on their zero-field Born charges, with the symmetry that the field leaves. Gaps are on a finer mesh through Γ. A hybrid's is for the r²SCAN+rVV10 structure, as PBEsol's gap there plus the hybrid's change from it on a coarse mesh. The dielectric-dependent hybrid is PBE0 with its share of exact exchange set to 1 over PBEsol's mean optical permittivity there.", "definitions": "Permittivities are relative and at fixed strain, for one domain with classical ions at 0 K, and have no part from moving walls, hopping defects or carriers. a, b and c are the conventional axes of the ideal perovskite structure, as this cell deforms them. Where it shears them, values along a, b and c are along the three perpendicular directions that lie nearest to them. A mean is a third of the trace. A numerical range is for every force constant being 0.1 eV/Å² stiffer or softer, and a permittivity is given as over a value where a direction that carries a dipole is too flat to resolve. The permittivity between two fields is the change in electric displacement over the change in field, each applied to the relaxed cell. An axis's soft mode is the lowest transverse vibration that gives at least a tenth of the ions' permittivity along it, or else the one that gives most. Where several give about a tenth, a slight change in the forces can change which that is. A negative frequency is an imaginary one. A polar distortion is one that allows a polarisation which the ions on their ideal sites wouldn't, and may be only a dopant's off-centring. Shifts are from the nearest ideal sites, less the anions' mean shift. Their polarisation has no part from the electrons, and includes that of the atoms that move around a dopant or vacancy, which isn't ferroelectricity. Space groups hold within 0.012 Å, and coordinations are Hoppe's effective ones. A cell's framework is the bonds of the cations on Ti's sites, up to 1.3 times each one's mean length. The cell counts as its phase while it keeps most of the ideal framework's bonds, gains few others, and keeps roughly its shape, so it may be tilted, distorted, or rebuilt around a dopant.", "known_errors": ["Against measurements, where the first method is judged by marks that were set beforehand. In these checks alone, a cell with any polar distortion counts as having a 1/ε of 0, since none of the measured crystals is ferroelectric.", "1/ε of titanates and KTaO₃ at room temperature, in r²SCAN+rVV10, PBEsol and the LDA: 5 values are off by a mean 46%, 61% and 32%, or with signs −43%, −61% and −12% (mark 20%). That misses. Scored again afterwards, with each polar cell's own permittivity: 5 values are off by a mean 36%, 42% and 32%, or with signs −33%, −41% and −12%.", "1/ε of rutile, titanates and BaZrO₃ under 50 K, in r²SCAN+rVV10, PBEsol and the LDA: 6 values are off by a mean 32%, 49% and 31%, or with signs −27%, −49% and −2.7% (mark 20%). That misses.", "1/ε between undoped oxides or their axes, in r²SCAN+rVV10, PBEsol and the LDA: 20 changes are off by 23%, 24% and 26% of their mean size (mark 50%); the sign is right in 20, 20 and 20 of 20 (mark 80%). That passes. Scored again afterwards, with each polar cell's own permittivity: 20 changes are off by 24%, 26% and 26% of their mean size; the sign is right in 20, 19 and 20 of 20.", "Whether a crystal, alloy or strained film is ferroelectric when cold, in r²SCAN+rVV10, PBEsol and the LDA: it's right in 17, 15 and 17 of 19 (mark 80%). That passes.", "SrTiO₃'s permittivity between ±1 MV/cm at room temperature, from a fit that is probably extrapolated, and which of two directions in rutile a field lowers more, in r²SCAN+rVV10, PBEsol and the LDA: 1 value is off by 39%, 54% and 17%, or with signs 39%, 54% and 17% (mark 30%); the sign is right in 1, 1 and 1 of 1 (mark 100%). That misses.", "Undoped oxides' soft modes at room temperature, in r²SCAN+rVV10, PBEsol and the LDA: 11 values are off by a mean 17%, 27% and 15%, or with signs −14%, −27% and −9% (mark 15%). That misses.", "Undoped oxides' lattice constants at room temperature, in r²SCAN+rVV10, PBEsol and the LDA: 12 values are off by a mean 0.2%, 0.3% and 1.2%, or with signs −0.2%, −0.3% and −1.2% (mark 0.5%). That passes.", "Undoped oxides' optical permittivity, which for the first method is PBEsol's on its structure, in r²SCAN+rVV10, PBEsol and the LDA: 7 values are off by a mean 15%, 16% and 15%, or with signs 15%, 16% and 15% (mark 10%). That misses.", "Undoped oxides' gaps, mostly optical ones, in HSE06, the dielectric-dependent hybrid, r²SCAN+rVV10, PBEsol and the LDA: 18 values are off by a mean 8%, 6%, 29%, 42% and 40%, or with signs −2.6%, 3.0%, −29%, −42% and −40% (mark 10%); 11 changes are off by 38%, 20%, 38%, 48% and 43% of their mean size (mark 50%); the sign is right in 10, 11, 10, 9 and 10 of 11 (mark 80%). That passes.", "No superlattice has a check against measurements.", "Undoped SrTiO₃ is slightly ferroelectric here in r²SCAN+rVV10 and PBEsol, but not in the LDA, so a change that undoes this can raise its permittivity. The real crystal isn't polar even when cold, because of its ions' quantum motion, which is left out here.", "A ferroelectric cell's permittivity is that of one frozen domain. So a dopant or strain that makes it more polar can lower it here, and yet raise it at room temperature, by bringing the Curie point nearer. No such permittivity has a check against measurements.", "A finer k-mesh moved a soft mode's force constant by up to 0.1 eV/Å² in rutile, anatase and SrTiO₃, which is about 3% of a permittivity of 100, and 30% of one of 1,000. Equivalent axes can differ by as much. Four cases were repeated whole on finer meshes, which moved their gaps by under 1%.", "In the first 63 repeats in Quantum ESPRESSO, with other potentials, PBEsol's 1/ε differed by a median 3%. Soft crystals differed more: KTaO₃'s permittivity was about 330 here and 2,500 there, and BaO's 109 and 75.", "The learned potential slightly favours polar forms. Of the first 135 cells that were searched again from another seed, two ended lower, by 1 and 4 meV per formula unit. "], "doubts": ["Some of these results are doubtful; see the notes after them."], "principal_static_permittivities": {"PBEsol": [407, 455, 1410], "LDA": [244, 271, 338]}, "its_share_of_the_ions'_permittivity": {"PBEsol": [0.16, 0.74, 0.98], "LDA": [0.72, 0.3, 0.12]}, "the_cell's_lowest_and_highest_optical_vibration_per_cm": {"PBEsol": [41, 808]}, "gap_eV": {"PBEsol": 2.26, "LDA": 2.25, "HSE06": 3.76, "dielectric-dependent hybrid": 3.66}, "dielectric-dependent_hybrid's_share_of_exact_exchange": 0.159, "space_group": {"r²SCAN+rVV10": "P1, with a polar distortion", "PBEsol": "P1, with a polar distortion", "LDA": "P-1"}, "a_b_c_A": {"PBEsol": [3.855, 3.854, 3.841], "LDA": [3.817, 3.816, 3.805]}, "angles_deg": {"PBEsol": [89.9, 89.9, 89.8], "LDA": [89.9, 89.9, 89.7]}, "volume_per_formula_unit_A3": {"PBEsol": 57.07, "LDA": 55.43}, "polarisation_of_the_ions'_shifts_by_formal_charges_uC_per_cm2": {"PBEsol": 7.4, "LDA": 0.0}, "changes": {"from": "perovskite SrTiO₃, stress-free", "the gap, in eV": {"PBEsol": 0.14, "LDA": 0.27, "HSE06": 0.27, "dielectric-dependent hybrid": 0.24, "methods_agree_on_the_sign": "yes"}}, "notes_on_the_results": {"doubts": ["In r²SCAN+rVV10 and PBEsol a vibration that carries a dipole is so soft that the static permittivity normal to the layers is uncertain by more than 20%.", "The functionals differ more than twofold on the static permittivity normal to the layers.", "The cell has a polar distortion in r²SCAN+rVV10 and PBEsol but not in the LDA, so their static permittivities lie on opposite sides of a polar instability.", "In r²SCAN+rVV10 and PBEsol a field of 1 MV/cm seems to switch the cell to another polarisation or form, which may even lie slightly lower, so the permittivity between the fields includes that jump, and may not be reversible.", "In r²SCAN+rVV10 and PBEsol the cell is polar, so its permittivity may be a frozen ferroelectric's, and far from that at room temperature."]}, "run_times": ["a search with the learned potential PET-MAD, 3 runs (20 to 40 atoms): 93 to 157 s each on 16 vCPUs (AMD EPYC, Intel Xeon).", "PBEsol relaxation in VASP, 4 runs (40 atoms): 312 to 901 s each on 32 vCPUs (AMD EPYC, Intel Xeon).", "PBEsol forces on displaced atoms in VASP, 13 runs (40 atoms): 1,079 to 3,109 s each on 32 vCPUs (AMD EPYC, Intel Xeon).", "r²SCAN+rVV10 relaxation in VASP, 2 runs (40 atoms): 837 to 1,253 s each on 32 vCPUs (AMD EPYC).", "PBEsol permittivity and Born charges by perturbation theory in VASP, 2 runs (40 atoms): 1,582 to 1,626 s each on 32 vCPUs (AMD EPYC).", "r²SCAN+rVV10 forces on displaced atoms in VASP, 8 runs (40 atoms): 1,016 to 1,783 s each on 32 vCPUs (AMD EPYC, Intel Xeon).", "r²SCAN+rVV10 relaxation under constant forces in VASP, 7 runs (40 atoms): 1,044 to 2,070 s each on 32 vCPUs (AMD EPYC, Intel Xeon).", "r²SCAN+rVV10 levels on a fine mesh in VASP (40 atoms): 566 s on 32 vCPUs (Intel Xeon).", "PBEsol relaxation under constant forces in VASP, 2 runs (40 atoms): 952 to 1,230 s each on 32 vCPUs (AMD EPYC).", "PBEsol levels on a fine mesh in VASP, 2 runs (40 atoms): 490 to 589 s each on 32 vCPUs (AMD EPYC).", "LDA relaxation in VASP (40 atoms): 653 s on 32 vCPUs (AMD EPYC).", "LDA forces on displaced atoms in VASP, 3 runs (40 atoms): 271 to 5,587 s each on 32 vCPUs (AMD EPYC, Intel Xeon).", "LDA permittivity and Born charges by perturbation theory in VASP (40 atoms): 1,119 s on 32 vCPUs (AMD EPYC).", "LDA relaxation under constant forces in VASP (40 atoms): 547 s on 32 vCPUs (AMD EPYC).", "LDA levels on a fine mesh in VASP (40 atoms): 375 s on 32 vCPUs (AMD EPYC).", "HSE06 single point in VASP, 3 runs (20 to 40 atoms): 371 to 1,228 s each on 32 vCPUs (AMD EPYC).", "dielectric-dependent hybrid single point in VASP (40 atoms): 1,221 s on 32 vCPUs (AMD EPYC).", "PBEsol relaxation in VASP, 4 runs (20 atoms): 103 to 316 s each on 16 vCPUs (AMD EPYC, Intel Xeon).", "PBEsol forces on displaced atoms in VASP, 4 runs (20 atoms): 582 to 1,289 s each on 16 vCPUs (AMD EPYC).", "r²SCAN+rVV10 relaxation in VASP, 3 runs (20 atoms): 293 to 1,237 s each on 16 vCPUs (AMD EPYC).", "PBEsol permittivity and Born charges by perturbation theory in VASP, 2 runs (20 atoms): 872 to 1,308 s each on 16 vCPUs (AMD EPYC).", "r²SCAN+rVV10 forces on displaced atoms in VASP, 6 runs (20 atoms): 498 to 1,066 s each on 16 vCPUs (AMD EPYC, Intel Xeon).", "LDA relaxation in VASP, 2 runs (20 atoms): 141 to 856 s each on 16 vCPUs (AMD EPYC).", "LDA forces on displaced atoms in VASP, 4 runs (20 atoms): 135 to 623 s each on 16 vCPUs (AMD EPYC).", "PBEsol levels on a fine mesh in VASP, 2 runs (20 atoms): 107 to 176 s each on 16 vCPUs (AMD EPYC, Intel Xeon)."]}